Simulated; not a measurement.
{"property": "core-level binding energies and their shifts (XPS)", "surface": "Ir(111), with a quarter layer of O in fcc hollows (2×2)", "species": "O (oxygen atom), adsorbed whole. It is bonded to 3 Ir of the surface, in a hollow with no atom of the next layer beneath it.", "structure_from": "r²SCAN+rVV10 in our DFT code relaxed it, after a search with a learned potential. It's the lowest structure found in which the adsorbate stays whole, and its reactions, which may lead lower, weren't searched for. In that functional it lies at -4.51 eV from the clean slab and the free adsorbate.", "series": ["Core levels after adsorption of single atoms on Ir(111), with a quarter layer of O in fcc hollows (2×2), changing the element", "Core levels after adsorption of OHx on Ir(111), with a quarter layer of O in fcc hollows (2×2), changing the number of H", "Core levels after adsorption of O on metals with adsorbed O, changing the metal, with its usual cover of O"], "slab": "The slab was cut from the bulk crystal, with 4 atomic layers. The lowest 2 are held at the bulk's places. Here its cell has 64 Ir and 5 O in all, on 1.02 nm², which makes 0.98 of the added species per nm².", "definition": "A binding energy is the energy that takes one electron out of that atom's core shell, with the other electrons relaxed and the nuclei held, as in the main line of an X-ray photoelectron spectrum (XPS). It counts from the Fermi level. For a shift from a gas, the clean face's work function is added. A shift is this line less the other, so that a positive one is a higher binding energy. Its initial-state part is the change in the depth of the shell's Kohn–Sham level without a hole, and its final-state part is the rest, which is negative where the hole is better screened. Satellites, multiplets and vibrations are left out.", "method": "Plane-wave PAW DFT in VASP 6.6.1, in r²SCAN, RPBE and PBEsol, all on that one structure, with a cutoff of 450 eV, real-space projectors, Gaussian smearing of 0.15 eV, a shifted 3×3 mesh, and the Coulomb kernel cut off across the vacuum. The PAW files are Ir and O. Each energy is the difference of two self-consistent total energies, with and without the hole (ΔSCF). The hole is spherical and has no spin, and the rest of the core is frozen. The runs have no spin. The electron goes to the Fermi level. Our own classical correction, for a charge and its mirror image with the calculated dipole, takes out the repulsion of the hole's periodic images. Charges are Bader's, from critic2, and count the hole's own. They're only a rough guide to a shift, since a hole makes its atom's basin swell, and the border between two atoms of one element moves easily. So a species' gain of Bader electrons overstates what the hole draws from the slab, most of all where its atom is bonded to the surface. A bond here is a distance within about 0.4 Å of the sum of two covalent radii.", "scale": "The calculation gives only differences, so each functional is made to match one measured line of each element, which no shift depends on: O 1s at 539.9 eV in H2O gas (as given by Ozaki et al., 2016); Ir 4f7/2 at 60.8 eV from the Fermi level in iridium (as given by the X-Ray Data Booklet).", "known_errors": "Our lab check was on faces of metals, clean and with atoms or small molecules. r²SCAN missed 19 measured shifts of the substrate's own top atoms by 0.07 eV on average, or 20% of their mean size (RPBE by 0.06 eV and PBEsol by 0.06 eV), and by 0.1 at most, and had the right sign in 15 of the 15 of 0.2 eV or more. It missed 34 binding energies by 0.20 eV on average, or 0.05% (RPBE by 0.26 eV and PBEsol by 0.27 eV), and by 0.7 at most. In a change of those from one species or surface to another it missed by 0.29 eV, or 23% of the changes' mean size. That met our own marks. On the molecules by which we chose the PAW files, r²SCAN's shifts differed on average from those of all-electron PySCF, whose whole core relaxes, by 0.03 eV for O (2%; 8 molecules; 0.05 eV in the final-state part alone). No all-electron calculation has tested the frozen core of Ir. In tests on Al, Cu or Ru, a line moved by 0.02 eV on average and 0.07 at most with the holes twice as far apart, at the same coverage (6 holes, in PBEsol); by 0.01 eV on average and 0.02 at most with a finer k-mesh (6 holes, in PBEsol); by 0.04 eV on average and 0.14 at most with a cutoff of 600 eV and exact projectors (6 holes, in r²SCAN). At the top of a tall species the holes' distance moved one by 0.11 eV. No thicker slab of a metal was tested. No shift of a surface species from a free molecule was checked against measurements, and such a one also has the error of the face's vacuum level. The lines are for this coverage, and include the field of the species in the other cells. In three PBEsol tests outside metals, a quarter of the coverage moved a line by 0.14 to 0.37 eV, or 14 to 27% of the species' change to the vacuum level. A line also depends on its structure: bonds 0.02 Å shorter moved one molecule's Hf 4f by 0.22 eV.", "substrate": {"about": "Its own lines are of a hole in a supercell of 64 atoms of the bulk crystal, at the slab's calculated lattice. The scales' crystals have lattices of their own, so even a pure metal's line can differ a little from the one that sets its scale.", "binding_energy_eV": {"Ir 4f7/2": {"r²SCAN": 60.81, "RPBE": 60.81, "PBEsol": 60.81}}, "clean_face's_work_function_eV": {"r²SCAN": 5.71, "RPBE": 5.47, "PBEsol": 5.73}, "work_function_with_the_species_in_r²SCAN_eV": 5.88}, "lines": [{"line": "O 1s", "atom": "O1", "which_is": "O, bonded to 3 Ir of the surface", "atoms_like_it_with_itself": 1, "bond_lengths_ang": {"surface Ir": [2.01, 2.04, 2.04]}, "height_over_the_clean_face's_outermost_heavy_atom_ang": 0.1, "binding_energy_eV": {"r²SCAN": 530.07, "RPBE": 530.23, "PBEsol": 530.44}, "shifts": [{"from": "free H2O's O bonded to 2 H", "eV": {"r²SCAN": -4.11, "RPBE": -4.2, "PBEsol": -3.73}, "initial-state_part_in_r²SCAN_eV": 2.58, "final-state_part_in_r²SCAN_eV": -6.69}], "in_r²SCAN": {"bader_charge_without_and_with_the_hole_e": [-0.74, -0.6], "species'_gain_of_bader_electrons_with_the_hole": 0.86, "correction_for_the_hole's_images_already_included_eV": 0.0}}, {"line": "Ir 4f7/2", "atom": "Ir2", "which_is": "surface Ir bonded to O and 9 Ir, and to O of the species", "atoms_like_it_with_itself": 2, "bond_lengths_ang": {"O": [2.05], "Ir": "2.65 to 2.87", "species O": [2.04]}, "height_over_the_clean_face's_outermost_heavy_atom_ang": -1.1, "binding_energy_eV": {"r²SCAN": 61.02, "RPBE": 61.01, "PBEsol": 61.01}, "shifts": [{"from": "the substrate's own line", "eV": {"r²SCAN": 0.21, "RPBE": 0.2, "PBEsol": 0.2}, "initial-state_part_in_r²SCAN_eV": 0.16, "final-state_part_in_r²SCAN_eV": 0.05}], "in_r²SCAN": {"bader_charge_without_and_with_the_hole_e": [0.44, 0.27], "correction_for_the_hole's_images_already_included_eV": 0.0}}, {"line": "Ir 4f7/2", "atom": "Ir3", "which_is": "surface Ir bonded to 9 Ir, and to O of the species", "atoms_like_it_with_itself": 1, "bond_lengths_ang": {"Ir": "2.70 to 2.76", "species O": [2.01]}, "height_over_the_clean_face's_outermost_heavy_atom_ang": -1.2, "binding_energy_eV": {"r²SCAN": 60.47, "RPBE": 60.49, "PBEsol": 60.49}, "shifts": [{"from": "the substrate's own line", "eV": {"r²SCAN": -0.34, "RPBE": -0.32, "PBEsol": -0.31}, "initial-state_part_in_r²SCAN_eV": -0.37, "final-state_part_in_r²SCAN_eV": 0.03}], "in_r²SCAN": {"bader_charge_without_and_with_the_hole_e": [0.19, 0.03], "correction_for_the_hole's_images_already_included_eV": 0.0}}], "agreement_of_the_functionals": {"shifts_whose_sign_they_agree_on": 3, "shifts_whose_sign_they_disagree_on": 0, "their_mean_span": "0.17 eV, or 11% of the shifts' mean size"}, "clean_face's_top_atoms'_binding_energies_in_r²SCAN_eV": ["O bonded to 3 Ir, 0.0 Å deep: 530.22", "Ir bonded to O and 9 Ir, 1.2 Å deep: 60.71", "Ir bonded to 9 Ir, 1.3 Å deep: 60.08", "Ir bonded to 12 Ir, 3.4 Å deep: 60.88"], "structure": {"about": "In Å, with z along the outward normal. The atoms with lines are numbered, and the rest of the species and the slab's nearest atoms follow.", "cell_ang": [[10.844, 0.0, 0.0], [-5.422, 9.391, 0.0], [0.0, 0.0, 18.0]], "atoms": ["O1 0.00 0.00 0.00", "Ir2 -1.33 0.90 -1.26", "Ir3 0.00 -1.51 -1.32", "Ir 1.33 0.89 -1.27", "O -2.78 0.02 -0.12", "Ir 0.00 3.19 -1.33", "Ir -2.71 3.18 -1.39", "Ir -1.41 -3.82 -1.32", "Ir 1.42 -3.82 -1.32", "Ir 0.00 -3.07 -3.54", "Ir 0.00 1.61 -3.53", "Ir 1.36 -0.75 -3.58", "Ir -2.69 1.60 -3.54", "Ir -1.35 -0.75 -3.58", "Ir 2.74 -1.60 -1.32", "Ir -2.74 -1.60 -1.32", "O 2.78 0.02 -0.12", "Ir -4.14 0.87 -1.33", "O 0.00 -4.65 -0.12"]}, "run_times": ["the ground state of a slab in VASP, in PBEsol and then RPBE and then r²SCAN (69 atoms): 3,351 s on 16 vCPUs (AMD EPYC).", "a core hole of a slab in VASP, in PBEsol and then RPBE and then r²SCAN, 3 runs (69 atoms): 1,750 to 2,365 s each on 16 vCPUs (AMD EPYC, Intel Xeon)."]}